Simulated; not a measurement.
{"formula": "FrNpBr6", "space_group": "R-3m", "property": "Mössbauer parameters", "of": {"nucleus": "237Np"}, "method": {"name": "r²SCAN", "program": "dft", "known_error": "In our tests its isomer shifts missed 6 measured ones by 6 mm/s on average, of a range of 92."}, "notes": ["The parameters are for atoms at rest. They are calculated with harder PAW data than usual. Velocities are for the γ ray of 59.54 keV. They are calculated without the U, on the structure and in the magnetic order that r²SCAN+U gave. The coupling is eQVzz, for the ground level's tabulated quadrupole moment Q of +3886 mb (Stone, IAEA, INDC(NDS)-0833, 2021).", "The isomer shift is against NpAl₂, from the density at the nucleus by a straight line that is fitted to the measured shifts of 6 sites. So few sites, of which only one is in a metal, make the known error itself unsure. The one of Np(VI) was missed by 16 mm/s when it was left out of the fit. We haven't compared this nucleus's calculated couplings with measured ones.", "Spin–orbit coupling is left out, which can move the gradients at and beside Np. In our tests it moved some heavy elements' by next to nothing, and Bi's in Bi₂Se₃ by over half.", "The gradients are those of the magnetic state, whose order, uneven filling of the orbitals or slight distortion can give a site a gradient or an asymmetry that the structure's symmetry forbids.", "The remaining notes are on the crystal's structure and ground state.", "Nearly all the compounds of Fr from which the hull is built are copies of like elements' compounds, so a missing competing phase is likelier than usual.", "The ground state's moments on neptunium are the spins alone, without the orbital moments that spin–orbit coupling brings. The real moments on neptunium, and their order, may be quite different, or they may vanish.", "r²SCAN+U can choose the wrong magnetic order, or give one to a crystal that really has none."], "caution": "The crystal's structure or ground state is in some doubt; see the notes after the results.", "structure": {"cell": {"a": 10.684, "c": 9.702}, "sites": [["Fr", "3a", 0, 0, 0], ["Np", "3b", 0, 0, 0.5], ["Br", "18h", 0.1184, 0.8816, 0.6612]], "relaxed_in": "r²SCAN+U (U = 1 eV on Np)", "starting_structure": "a guess, made by putting other elements into another crystal's structure, with its cell estimated from like compounds, by learned potentials and a fit to DFT's volumes"}, "values": {"sites": {"Np": {"isomer_shift_mm_per_s": -18, "quadrupole_coupling_mm_per_s": null}}}, "ground_state": {"method": "r²SCAN+U", "program": "dft", "energy_above_hull_meV_per_atom": 68, "magnetic_order": "antiferromagnetic"}, "notes_on_the_results": {"notes": ["At Np the calculation gives a quadrupole coupling eQVzz of +8.45 mm/s, from Vzz = +4.32 at 47° to its shortest bond (to Br) and η = 0.31, with Vzz in 10²¹ V/m².", "No quadrupole coupling is given as a value, since the f shell may be partly filled, and this calculation can't be relied on for which of its orbitals are filled.", "No hyperfine field is given, since at Np it usually comes mostly from the 5f electrons' orbital moment, which needs spin–orbit coupling.", "The remaining notes are on the crystal's structure and ground state.", "An order of the f orbitals strains the crystal by up to 0.8% and shifts atoms by up to 0.01 Å, which is averaged out in the structure that is given.", "The electrons with a U may settle in several states, and this is the lowest that a search found in this cell."]}, "run_times": {"this_property": ["r²SCAN single point, 2 runs (16 atoms, spin-polarised): 75 s (18 k-points) and 2.4 min (72 k-points) on 16 vCPUs (Intel Xeon).", "r²SCAN single point with electric field gradients (16 atoms, 72 k-points, spin-polarised, 800 eV cutoff): 9.8 min on 16 vCPUs (Intel Xeon).", "Together these used 3.6 vCPU-hours."]}}